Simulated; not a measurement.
{"formula": "BaNiRuP2", "space_group": "I-4m2", "property": "magnetic ordering temperature, exchange couplings and magnons", "method": {"name": "r²SCAN linear response, with a classical Monte Carlo", "program": "The DFT code and UppASD 6.0.2"}, "notes": ["The spins are turned slightly, with all the electrons free to relax, and the energy is mapped on E = −Σ J e·e over pairs of unit vectors, so a positive J favours parallel spins.", "The Curie–Weiss temperature is much rougher than an ordering temperature, and can have the wrong sign where couplings compete.", "A coupling's neighbours are the number of such pairs that an atom of its first site has, on average."], "caution": "Some of these results are doubtful; see the notes after them.", "values": {"curie_temperature_K": 74, "mean_field_temperature_K": 105, "curie_weiss_temperature_K": 105, "model_keeps_the_order": true, "magnon_bandwidth_meV": 297, "mean_spins_with_what_they_induce_μB": {"Ni": 0.3, "Ru": 0.23}, "chief_couplings": [{"pair": "Ni–Ru", "distance_Å": 2.74, "neighbours": 4, "J_meV": 3.43}, {"pair": "Ni–Ru", "distance_Å": 6.12, "neighbours": 8, "J_meV": 0.09}, {"pair": "Ni–Ru", "distance_Å": 8.21, "neighbours": 4, "J_meV": 0.96}, {"pair": "Ni–Ru", "distance_Å": 8.39, "neighbours": 8, "J_meV": 0.02}, {"pair": "Ni–Ni", "distance_Å": 3.87, "neighbours": 4, "J_meV": -0.03}, {"pair": "Ni–Ni", "distance_Å": 5.48, "neighbours": 4, "J_meV": 3.93}, {"pair": "Ni–Ni", "distance_Å": 10.95, "neighbours": 4, "J_meV": 0.71}, {"pair": "Ru–Ru", "distance_Å": 3.87, "neighbours": 4, "J_meV": -0.28}, {"pair": "Ru–Ru", "distance_Å": 5.48, "neighbours": 4, "J_meV": 0.86}]}, "structure": {"cell": {"a": 3.872, "c": 12.713}, "sites": [["Ba", "2a", 0, 0, 0], ["Ni", "2c", 0, 0.5, 0.25], ["Ru", "2d", 0, 0.5, 0.75], ["P", "4e", 0, 0, 0.346]], "relaxed_in": "r²SCAN", "starting_structure": "a calculated one from the Alexandria database"}, "ground_state": {"method": "r²SCAN", "program": "dft", "energy_above_hull_meV_per_atom": 37, "magnetic_order": "ferromagnetic", "kind_of_order_is_decided_in_this_method": false}, "notes_on_the_results": {"notes": ["In this calculation it is a metal.", "All of one atom's couplings add up to: Ni +32.1, Ru +20.4 meV. The model fades them out between 12 and 24 Å, and each sum is of the faded ones, though the chief couplings are given whole.", "In the model this order is stable against every small turn, so no spiral, canting or other order lies lower.", "In one direction its order has next to no stiffness, since its layers or chains are hardly coupled or since couplings cancel, and a lone layer or chain of such spins never quite orders. So the Monte Carlo's figure is only an estimate: the temperature at which the order spreads across the finite sample that was simulated, or across one of its layers. Whether and where the real crystal orders would depend on its anisotropy and on quantum fluctuations, which are left out.", "The magnons are from linear spin-wave theory without anisotropy, and the stiffness D of ħω = Dq² is 336 meV Å², the geometric mean of three principal values that run from 30 to 1100. That is an exchange stiffness A of 0.75 pJ/m. But the long waves depend too much on distant couplings for that to be given as a value. The higher magnons would be broadened by the electrons' spin flips. The model holds these small moments at a fixed size, so its magnons may be far off.", "The response is on a k-mesh of 1,125 points, with a smearing of 0.1 eV.", "Moments this small change their size as they turn, which the model leaves out, so the temperatures may be wrong by a factor of two or more.", "A metal's distant couplings converge slowly. In our test on 142 metals of up to 16 atoms, by the force theorem, a k-mesh 1.5 times as fine, with the couplings faded out by 36 Å, changed the mean-field temperature by a median 1%. It changed those stiffnesses and magnon speeds that we would give as values by a median 3%, and one in ten by over 14%, and it reversed the order's stability against small turns in 9 of the metals.", "The remaining notes are on the crystal's structure and ground state.", "The magnetic order is undecided, since the lowest states are too close to rank with confidence. DFT often gives a metal weak moments that the real one lacks, so this one's may not be real."]}, "run_times": {"this_property": ["r²SCAN single point (5 atoms, 147 k-points, spin-polarised, light settings): 7 s on 4 vCPUs (AMD EPYC).", "r²SCAN single point with exchange couplings (5 atoms, 1,125 k-points, spin-polarised): 7.9 min on 4 vCPUs (Intel Xeon).", "UppASD, classical Heisenberg Monte Carlo temperature scan with the model's ground state and spin waves (2 spins and 1,214 couplings per cell, supercells of some thousands of spins): 16 min on 2 vCPUs (AMD EPYC).", "Together these used 64 vCPU-minutes."]}}